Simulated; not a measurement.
{"formula": "Pb3Se2I2", "space_group": "C2/m", "property": "refractive index and optical absorption", "method": {"name": "r²SCAN+rVV10 by independent particles, moved to HSE06's gap, without excitons, local fields, phonons or spin–orbit coupling", "program": "dft", "known_error": "In our tests on 54 crystals with direct gaps over 1.2 eV, it missed the refractive index measured below the gap by 3% on average, while Abbe numbers were about a quarter too high, and absorption near the edge was often only half the measured."}, "notes": ["If p, d or f levels of Pb and I form a band edge, spin–orbit coupling mixes them, which can brighten a weak or forbidden transition, though not one that parity forbids, and can shrink the spread between polarisations.", "The onsets share the error of HSE06's gap. In our tests on ten halides of Tl or Pb, HSE06 without spin–orbit coupling missed the measured gap by 0.3 eV on average, either way.", "In our tests on five halides of Tl or Pb, HSE06's gap with the coupling was 0.4 to 1.0 eV narrower than the measured one.", "Coordinates of k are in the reciprocal axes of the conventional cell.", "The remaining notes are on the crystal's structure and ground state.", "Without spin–orbit coupling, the gap in r²SCAN+rVV10 of a compound of Pb, Bi or Po can be far wider than the real one, as it is in PbTe and Bi₂Te₃.", "With spin–orbit coupling a gap in r²SCAN+rVV10 is usually too narrow, so it needn't be nearer the real one than the gap without."], "caution": "Some of these results are doubtful; see the notes after them.", "values": {"refractive_index_at_long_wavelengths": 3.05, "electronic_permittivity": 9.28, "refractive_index_at_589_nm": 3.66, "refractive_index_at_589_nm_by_polarisation": {"at 26° from c": 3.33, "at 17° from a": 3.7, "along b": 3.92}, "birefringence_at_long_wavelengths": 0.246, "birefringence_at_589_nm": 0.595, "abbe_number": null, "onset_of_direct_absorption_at_1_per_μm_eV": 1.86, "onset_above_band_gap_eV": 0.14, "onset_of_direct_absorption_at_10_per_μm_eV": 2.51, "direct_absorption_at_589_nm_per_μm": 2.6, "efficiency_of_an_ideal_solar_cell_0.5_μm_thick_by_direct_absorption_percent": 24.2}, "structure": {"cell": {"a": 14.441, "b": 4.365, "c": 8.04, "beta": 98.47}, "sites": [["Pb", "2a", 0, 0, 0], ["Pb", "4i", 0.245, 0, 0.7765], ["Se", "4i", 0.3691, 0, 0.0952], ["I", "4i", 0.1147, 0, 0.376]], "relaxed_in": "r²SCAN+rVV10", "starting_structure": "a calculated one from the Alexandria database"}, "ground_state": {"method": "r²SCAN+rVV10", "program": "dft", "energy_above_hull_meV_per_atom": 26, "magnetic_order": "none"}, "notes_on_the_results": {"notes": ["Every transition is moved up by 0.23 eV, which makes the least direct gap 1.72 eV, as in HSE06. That is also its band gap.", "The transition across r²SCAN+rVV10's least direct gap, at a point near k = (0.83, 0, 0.1), is weak: its Kane energy 2|p|²/m is 0.93 eV, as a mean over polarisations. The first transition at that point whose mean Kane energy is 1 eV or more lies 0.84 eV higher.", "Some polarisation reaches 1 per μm at 1.74 eV, and at 2.36 eV all of them do, a spread of 0.62 eV. The first polarisation lies at 36° from a and the last at 28° from c, 73° apart.", "Up to 9 eV, the mean ε₂, smoothed by 0.1 eV, has peaks of 21 at 3.5 eV and 3.8 at 8.3 eV.", "Light of 589 nm lies above the direct gap, so the index there is the real part of a complex one, which we haven't tested and which can change fast with the wavelength. The mean index rises by 0.6127 from 656 to 486 nm, for an Abbe number of 4.3, which doesn't count, since the crystal absorbs at or near those wavelengths.", "Sunlight (AM1.5G) offers 22.0 mA/cm² above the band gap of 1.72 eV, of which a film 500 nm thick on a mirror, with no reflection at its front, absorbs 18.6. With only the radiative loss of a perfect absorber with that gap, a film's efficiency would be 24.2%.", "Spin–orbit coupling, which is left out, narrows the least direct gap by 0.62 eV, and may move the onsets by as much. The absorption at 589 nm could then be much stronger. A solar cell's efficiency could be far from this one."]}, "run_times": {"this_property": ["HSE06 single point with band energies (7 atoms, 72 k-points, bands at 8 k-points): 34 s on 16 vCPUs (Intel Xeon).", "r²SCAN+rVV10 single point with independent-particle optics (7 atoms, 80 k-points, 40-point k-mesh for the optics, 97 bands, k·p interpolation between the k-points): 1.7 min on 4 vCPUs (Intel Xeon).", "r²SCAN+rVV10 single point with independent-particle optics (7 atoms, 80 k-points, 1 k-point for the optics, 13 empty bands): 39 s on 4 vCPUs (Intel Xeon).", "Together these used 18 vCPU-minutes."]}}